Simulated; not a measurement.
{"formula": "Sr4FePtO8", "space_group": "Cmmm", "property": "magnetic ground state among collinear orders", "method": {"name": "r²SCAN+U (U = 2.5 eV on Fe)", "program": "dft", "known_error": "On oxides and halides with a U in our tests, it told rightly whether a magnet has a net moment or is an antiferromagnet in 158 of 184, missed measured ordered moments by 0.3 μB on average, and gave an order to 10 of 11 that really have none. Its competing phases and elements may have used one too. Put on one zero, their energies agreed within 0.13 meV per atom in nine of ten, but about one magnetic run in fifty ended in another state."}, "notes": ["The moments are spins alone, and a site's is that within a sphere whose radius is about 0.4 of its atom's shortest bond.", "A label such as O3 counts that element's sites, in the structure's order.", "The values with spin–orbit coupling rest on a further run, with no atom moved and the spins started along c. All the others leave it out.", "Moments that are too large can reverse the polarisation's sign, as they do in iron."], "caution": "Some of these results are doubtful; see the notes after them.", "structure": {"cell": {"a": 5.547, "b": 12.468, "c": 5.552}, "sites": [["Sr", "4i", 0, 0.3561, 0], ["Sr", "4j", 0, 0.1429, 0.5], ["Fe", "2a", 0, 0, 0], ["Pt", "2c", 0.5, 0, 0.5], ["O", "4i", 0, 0.1576, 0], ["O", "4j", 0, 0.337, 0.5], ["O", "8o", 0.2489, 0, 0.2483]], "relaxed_in": "r²SCAN+U (U = 2.5 eV on Fe)", "starting_structure": "a calculated one, made by putting other elements into a structure from the Materials Project or the Crystallography Open Database and relaxing it with the learned potential PET-OMat"}, "values": {"magnetic_order": "ferromagnetic", "kind_of_order_is_decided_in_this_method": false, "net_moment_μB_per_formula_unit": 4.91, "magnetisation_T": 0.3, "site_moments_μB": {"Fe": 3.69, "Pt": 0.26, "O3": 0.12}, "spin_polarisation_at_fermi_level_percent": -26, "with_spin_orbit": {"sizes_of_spin_moments_μB": {"Fe": 3.72, "Pt": 0.19}, "net_spin_moment_μB_per_formula_unit": 4.78}, "without_it_on_the_same_k_points": {"sizes_of_spin_moments_μB": {"Fe": 3.69, "Pt": 0.26}, "net_spin_moment_μB_per_formula_unit": 4.91}, "list_of_orders": [{"order": "parallel spins", "energy_meV_per_magnetic_atom": 0}, {"order": "spins opposed in none of the Fe–Fe pairs at 5.55 Å and all at 6.82 Å", "energy_meV_per_magnetic_atom": 0.9}, {"order": "spins opposed in all of the Fe–Fe pairs at 5.55 Å and half at 6.82 Å", "energy_meV_per_magnetic_atom": 22}, {"order": "spins opposed in half of the Fe–Fe pairs at 5.55 Å and none at 6.82 Å", "energy_meV_per_magnetic_atom": 29}]}, "ground_state": {"method": "r²SCAN+U", "program": "dft", "energy_above_hull_meV_per_atom": 6}, "notes_on_the_results": {"notes": ["By their coarse meshes of k-points, the list's energies can be several meV off.", "The polarisation is averaged over about 0.1 eV, and is negative since it favours the minority spin.", "The magnetic order is undecided, since the lowest states are too close to rank with confidence. One of them has opposed spins and no net moment, and the values are for another. The pairs that O bridges at over 140° are Fe–O–Pt at 3.92 Å (180°).", "This is the lowest state found from nine collinear starts. The list's distances and energies, per Fe, are from rougher runs with fewer k-points, on the structure relaxed from parallel spins. With the two compared states relaxed and with the full k-points, the best other state lies 1.6 meV per Fe higher. The list leaves out further states, from +36 up.", "The electrons with a U may settle in several states, and this is the lowest that a search found in this cell.", "The ground state's Fermi level lies about 0.4 eV below a gap of about 0.9 eV, with 1 hole between them for every 14 atoms.", "The crystal comes out as a metal with its U, which suits insulators: a U favours moments, and an order of charges or orbitals that would open a gap can be missed.", "Spin–orbit coupling takes the ground state's density of states at the Fermi level from 0.40 to 0.49 per eV per atom."]}}